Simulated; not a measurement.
{"formula": "NiSnF4", "space_group": "C2/c", "property": "band gap and magnetic moments under pressure", "method": {"name": "r²SCAN+U (U = 2.4 eV on Ni), from cells of slightly less and more volume with the shape and atoms relaxed, at 0 K", "program": "dft", "known_error": "In our tests of r²SCAN on nine mostly stiff crystals without moments, the gap's dE/d ln V was on average 1.0 eV from the measured one and its dE/dP 7 meV per GPa, though a soft crystal's error per GPa can be many times that, and those tests say nothing of a magnet's slopes."}, "notes": ["The slopes leave out spin–orbit coupling, which can change them.", "The remaining notes are on the crystal's structure and ground state.", "In our tests on five chlorides and bromides, the gap in r²SCAN with a U was up to 1.5 eV too narrow. We have tested no fluoride, whose gap may be several eV too narrow.", "r²SCAN+U can choose the wrong magnetic order, or give one to a crystal that really has none."], "caution": "Some of these results are doubtful; see the notes after them.", "structure": {"cell": {"a": 6.77, "b": 10.074, "c": 5.892, "beta": 109.81}, "sites": [["Ni", "4e", 0, -0.0063, 0.25], ["Sn", "4e", 0, 0.6248, 0.25], ["F", "8f", 0.0255, 0.1315, 0.0197], ["F", "8f", 0.1805, 0.5248, 0.6394]], "relaxed_in": "r²SCAN+U (U = 2.4 eV on Ni)", "starting_structure": "a calculated one from the Alexandria database"}, "values": {"gap_slope_with_pressure_meV_per_GPa": null, "gap_slope_with_log_volume_eV": null, "least_direct_gap_slope_with_log_volume_eV": null, "log_moment_slope_with_log_volume": null, "hydrostatic_bulk_modulus_GPa": null}, "ground_state": {"method": "r²SCAN+U", "program": "dft", "energy_above_hull_meV_per_atom": 80, "band_gap_eV": 4.1, "band_gap_with_spin_orbit_eV": 4.06, "magnetic_order": "antiferromagnetic", "kind_of_order_is_decided_in_this_method": false}, "notes_on_the_results": {"notes": ["Under pressure the cell has a strain that costs next to nothing, so no slope is given.", "Its elastic constants didn't settle whether the structure is mechanically stable, and these results are for it with its symmetry kept.", "The remaining notes are on the crystal's structure and ground state.", "The crystal's relaxation moved far from the starting structure.", "Another structure of this formula, one from Alexandria in space group P-1, lies 58 meV per atom below the crystal.", "The magnetic order is undecided, since the lowest states are too close to rank with confidence."]}, "run_times": {"this_property": ["r²SCAN+U relaxation in a fixed cell, 7 runs (24 atoms, 108 k-points, spin-polarised): from 29 s (1 step) to 2.0 min (10 steps) on 16 vCPUs, summing to 11 min."]}}